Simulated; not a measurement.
{"title": "The residual resistivity of Al3Sc (L12) with Ag on sites of Al, 2.9 for each 100 of all its sites, which is 4% of its Al sites", "composition, at.%": {"Sc": 25.0, "Al": 72.1, "Ag": 2.9}, "the perfect crystal": "Al3Sc (L12), Pm-3m (221)", "series": ["The residual resistivity of Al3Sc (L12) with Ag on sites of Al", "The residual resistivity of Al3Sc (L12) with defects, about 3 for each 100 of all the crystal's sites", "The residual resistivity of aluminides with Ag on sites of Al, about 3 for each 100 of all the crystal's sites"], "method": "The Kubo–Greenwood formula, summed by our own script on the levels and velocities of plane-wave PAW DFT in VASP 6.6.1, in r²SCAN, PBEsol and LDA, all on structures that PBEsol relaxed at 400 eV on 2×2×2 k-points. Each method has one self-consistent run on each cell, on 8 other inequivalent k-points, at 400 eV, with a Gaussian smearing of 0.1 eV and the PBE PAW datasets Al, Sc_sv and Ag. The runs have no spin, and no moments were tried. A periodic cell conducts perfectly by itself, so each one's conductivity, as a mean over directions, was summed with an added scattering rate η of 0.1 to 0.5 eV (a Lorentzian's half width), and fitted to 1/(ρ + aη) + cη. The result is the cells' mean ρ, and the extrapolation is our own. The atoms are at rest, so it leaves out phonons, as well as grain boundaries, surfaces, spin–orbit coupling and localisation beyond the cell.", "structures found by": "Three supercells of different shapes each had 52 Sc and 156 Al sites. In each, 6 random Al atoms were replaced by Ag. Each cell was shaken and relaxed on the learned potential PET-MAD, and PBEsol then relaxed its atoms and its cell. The disorder is frozen in, and wasn't annealed. We didn't calculate whether the crystal would hold so much, or would hold it in this form, so a real film may instead have other defects, clusters or a second phase.", "our tests": "We compared about 680 of our results with about 3 defects for each 100 sites, in PBEsol, with the dilute limit by another method and program, which they needn't match exactly. In hosts with ample carriers, about 530 defects with no spin gave a median of 0.99 times that limit, with four fifths between 0.78 and 1.22 times, and all between 0.3 and 2.5. Another 70 weak scatterers, whose limit is under 5 µΩ·cm, gave 0.8 to 2.3 times, and 34 that were run with spin 0.2 to 1.9. In semimetals and other hosts with few carriers, 46 gave 0.1 to 3.3 times. That leaves out the cases that we call unresolved and ten whose guests lay in another place, and no larger amount was compared. The functionals share these errors, so their spread is no bound on them.", "lab check": "This method narrowly passed its lab check on crystals. r²SCAN (or PBEsol, for three with moments) was off by a factor of 1.32 on average, where our limit for passing is 1.35, against the measured residual resistivities of 21 crystals with 2 to 26% of vacancies or solutes. It gave 0.6 to 1.3 times the measured value, but 3.5 times for one nitride whose perfect crystal is unstable. It put in the right order all ten pairs that differ only in amount, and whose measured values differ by over 20%. None had interstitials or exchanged atoms, and none was of NiAl, TiN, Ru, Mo, Rh or Ir.", "results": {"r²SCAN": {"the residual resistivity, in µΩ·cm": 15.1, "the same from each cell alone, µΩ·cm": [15.8, 14.9, 14.5], "the same from η of 0.2 to 0.6 eV, µΩ·cm": 17.3, "the same for the perfect crystal, which should give zero, µΩ·cm": 0.2, "states at the Fermi level, per eV and atom": 0.3, "the perfect crystal's states there": 0.29}, "PBEsol": {"the residual resistivity, in µΩ·cm": 14.8, "the same from each cell alone, µΩ·cm": [15.5, 14.5, 14.4], "the same from η of 0.2 to 0.6 eV, µΩ·cm": 17.3, "the same for the perfect crystal, which should give zero, µΩ·cm": 0.3, "states at the Fermi level, per eV and atom": 0.32, "the perfect crystal's states there": 0.31}, "LDA": {"the residual resistivity, in µΩ·cm": 14.9, "the same from each cell alone, µΩ·cm": [15.5, 14.6, 14.5], "the same from η of 0.2 to 0.6 eV, µΩ·cm": 17.4, "the same for the perfect crystal, which should give zero, µΩ·cm": 0.3, "states at the Fermi level, per eV and atom": 0.32, "the perfect crystal's states there": 0.31}}, "the methods' range, as % of their mean": 2, "the resistivity over the number of defects for each 100 of all the sites, µΩ·cm": {"r²SCAN": 5.2, "PBEsol": 5.1, "LDA": 5.2}, "each element's rough share of the states at the Fermi level within the atoms' spheres, in r²SCAN, %": {"Sc": 70, "Al": 26, "Ag": 3}, "the relaxed cells, in PBEsol": {"density, g/cm³": 3.32, "the perfect crystal's density, g/cm³": 3.09, "swelling over the perfect crystal with as many sites, % by volume (unsure by 0.5 points or more)": 0.0, "the largest principal strain of any cell against the perfect crystal, at equal volumes, % (unsure by up to 2 points)": 0.2, "rms move of the atoms from their sites, Å": 0.03, "shortest and typical distance from an atom of the first element to the nearest of the second, Å": {"Ag–Ag": [2.92, 5.2], "Ag–Sc": [2.91, 2.94], "Ag–Al": [2.81, 2.84], "Sc–Sc": [3.98, 4.02], "Sc–Al": [2.82, 2.87], "Al–Al": [2.84, 2.87]}}, "the first cell": {"vectors, Å": [[0.002, 8.162, -12.205], [0.0, 12.24, 8.134], [16.33, 0.001, -0.002]], "atoms, Å": [["Al", 16.33, 10.2, -10.17], ["Al", 2.04, 8.17, -10.17], ["Al", 2.04, 2.03, 0.0], ["Al", 0.0, 6.11, -2.04], ["Al", 2.04, 4.08, -2.04], ["Al", 2.04, 6.13, -4.06], ["Al", 0.01, 6.1, 2.04], ["Al", 2.04, 4.07, 2.04], ["Al", 2.05, 6.11, 0.0], ["Al", 16.33, 10.19, -6.11], ["Al", 2.04, 8.16, -6.1], ["Al", 2.04, 10.2, -8.13], ["Al", 0.01, 10.2, -1.97], ["Al", 2.04, 8.17, -2.0], ["Al", 2.04, 10.21, -4.06], ["Al", 16.31, 10.19, 2.01], ["Al", 2.05, 8.17, 2.0], ["Al", 16.31, 10.22, 6.04], ["Al", 2.05, 16.31, -6.08], ["Al", 2.03, 10.2, 4.06], ["Al", 0.02, 14.28, -6.06], ["Al", 2.05, 12.25, -6.07], ["Al", 2.06, 14.27, -8.14], ["Al", 2.01, 12.28, -2.04], ["Al", 0.01, 14.3, 2.03], ["Al", 2.06, 12.23, 2.0], ["Al", 2.02, 14.29, -0.02], ["Al", 16.33, 2.04, -2.04], ["Al", 2.04, 12.24, 6.09], ["Al", 2.06, 14.29, 4.06], ["Al", 16.33, 18.36, -2.04], ["Al", 2.01, 16.27, -2.08], ["Al", 2.04, 18.36, -4.08], ["Al", 16.33, 6.14, -6.09], ["Al", 2.05, 4.1, -6.1], ["Al", 2.05, 6.13, -8.14], ["Al", 4.08, 10.2, -10.17], ["Al", 6.13, 8.16, -10.17], ["Al", 6.12, 2.04, 0.0], ["Al", 4.08, 6.11, -2.04], ["Al", 6.12, 4.07, -2.04], ["Al", 6.12, 6.12, -4.07], ["Al", 4.09, 6.11, 2.04], ["Al", 6.12, 4.07, 2.04], ["Al", 6.12, 6.09, 0.0], ["Al", 4.08, 10.2, -6.1], ["Al", 6.13, 8.16, -6.1], ["Al", 6.13, 10.2, -8.13], ["Al", 4.06, 10.2, -2.0], ["Al", 6.13, 8.16, -2.04], ["Al", 6.14, 10.19, -4.06], ["Al", 4.06, 10.2, 2.0], ["Al", 6.12, 8.16, 2.04], ["Al", 6.12, 10.2, 0.0], ["Al", 4.08, 10.21, 6.09], ["Al", 6.13, 16.32, -6.11], ["Al", 6.12, 10.2, 4.05], ["Al", 4.07, 14.28, -6.07], ["Al", 6.13, 12.24, -6.1], ["Al", 6.12, 14.28, -8.13], ["Al", 4.06, 14.29, -2.08], ["Al", 6.13, 12.24, -2.04], ["Al", 6.12, 14.28, -4.07], ["Al", 4.08, 14.29, 2.03], ["Al", 6.12, 12.24, 2.03], ["Al", 6.12, 14.31, -0.01], ["Al", 4.09, 2.04, -2.04], ["Al", 6.13, 12.24, 6.09], ["Al", 6.12, 14.28, 4.06], ["Al", 4.08, 18.37, -2.04], ["Al", 6.13, 16.33, -2.04], ["Al", 6.14, 18.38, -4.08], ["Al", 4.08, 6.13, -6.1], ["Al", 6.12, 4.09, -6.11], ["Al", 6.12, 6.13, -8.14], ["Al", 8.17, 10.2, -10.17], ["Al", 10.21, 8.16, -10.17], ["Al", 10.21, 2.04, 0.0], ["Al", 8.17, 6.11, -2.04], ["Al", 10.2, 4.08, -2.04], ["Al", 10.21, 6.13, -4.06], ["Al", 8.16, 6.11, 2.04], ["Al", 10.2, 4.07, 2.04], ["Al", 10.19, 6.11, 0.0], ["Al", 8.17, 10.2, -6.1], ["Al", 10.21, 8.17, -6.1], ["Al", 10.21, 10.2, -8.13], ["Al", 8.19, 10.2, -2.0], ["Al", 10.2, 8.18, -2.0], ["Al", 10.21, 10.2, -4.06], ["Al", 8.18, 10.2, 2.0], ["Al", 10.2, 8.18, 2.0], ["Al", 8.17, 10.2, 6.09], ["Al", 10.21, 16.32, -6.11], ["Al", 10.22, 10.2, 4.06], ["Al", 8.17, 14.28, -6.1], ["Al", 10.21, 12.24, -6.09], ["Al", 10.2, 14.27, -8.14], ["Al", 8.17, 14.29, -2.04], ["Al", 10.21, 12.23, -2.0], ["Al", 10.21, 14.28, -4.07], ["Al", 8.16, 14.29, 2.03], ["Al", 10.2, 12.22, 1.99], ["Al", 10.2, 14.29, -0.01], ["Al", 8.16, 2.04, -2.04], ["Al", 10.2, 12.24, 6.09], ["Al", 10.19, 14.29, 4.06], ["Al", 8.17, 18.37, -2.04], ["Al", 10.21, 16.33, -2.04], ["Al", 10.21, 18.36, -4.08], ["Al", 8.16, 6.13, -6.1], ["Al", 10.2, 4.09, -6.1], ["Al", 10.21, 6.13, -8.14], ["Al", 12.25, 10.2, -10.17], ["Al", 14.29, 8.17, -10.17], ["Al", 14.29, 2.03, -0.01], ["Al", 12.24, 6.11, -2.04], ["Al", 14.29, 4.07, -2.04], ["Al", 14.29, 6.13, -4.06], ["Al", 12.24, 6.1, 2.04], ["Al", 14.29, 4.06, 2.04], ["Al", 14.29, 6.1, 0.0], ["Al", 12.25, 10.2, -6.1], ["Al", 14.28, 8.16, -6.1], ["Al", 14.29, 10.2, -8.14], ["Al", 12.25, 10.2, -1.96], ["Al", 14.29, 8.17, -2.0], ["Al", 14.27, 10.19, -4.06], ["Al", 12.26, 10.2, 1.99], ["Al", 14.29, 8.19, 2.04], ["Al", 12.25, 10.2, 6.06], ["Al", 14.28, 16.34, -6.15], ["Al", 12.25, 14.28, -6.1], ["Al", 14.29, 12.24, -6.1], ["Al", 14.29, 14.29, -8.13], ["Al", 12.24, 14.3, -2.04], ["Al", 14.31, 12.24, -2.01], ["Al", 14.33, 14.28, -4.05], ["Al", 12.24, 14.3, 2.03], ["Al", 14.29, 12.2, 2.04], ["Al", 14.32, 14.3, -0.02], ["Al", 12.25, 2.04, -2.04], ["Al", 14.29, 12.23, 6.05], ["Al", 14.29, 14.27, 4.06], ["Al", 12.25, 18.36, -2.04], ["Al", 14.32, 16.32, -2.04], ["Al", 14.27, 18.38, -4.08], ["Al", 12.25, 6.13, -6.1], ["Al", 14.29, 4.1, -6.1], ["Al", 14.28, 6.13, -8.13], ["Sc", 16.33, 12.23, 8.12], ["Sc", 0.0, 4.08, -4.07], ["Sc", 0.0, 4.08, 0.0], ["Sc", 16.33, 8.16, -8.14], ["Sc", 0.0, 8.17, -4.05], ["Sc", 16.33, 8.08, 0.01], ["Sc", 0.05, 8.11, 4.07], ["Sc", 0.0, 12.24, -8.13], ["Sc", 16.3, 12.17, -4.09], ["Sc", 0.0, 12.28, 0.04], ["Sc", 0.05, 12.28, 4.05], ["Sc", 16.29, 16.41, -4.13], ["Sc", 0.01, 16.37, 0.04], ["Sc", 4.08, 12.24, 8.13], ["Sc", 4.09, 4.09, -4.07], ["Sc", 4.09, 4.07, 0.0], ["Sc", 4.09, 8.16, -8.14], ["Sc", 4.08, 8.17, -4.06], ["Sc", 4.13, 8.11, 0.0], ["Sc", 4.08, 8.16, 4.07], ["Sc", 4.09, 12.23, -8.13], ["Sc", 4.12, 12.19, -4.06], ["Sc", 4.12, 12.29, -0.01], ["Sc", 4.08, 12.24, 4.06], ["Sc", 4.13, 16.37, -4.08], ["Sc", 4.08, 16.33, -0.02], ["Sc", 8.17, 12.24, 8.13], ["Sc", 8.16, 4.08, -4.07], ["Sc", 8.16, 4.07, 0.0], ["Sc", 8.17, 8.16, -8.14], ["Sc", 8.17, 8.16, -4.06], ["Sc", 8.12, 8.11, 0.0], ["Sc", 8.17, 8.16, 4.06], ["Sc", 8.17, 12.23, -8.13], ["Sc", 8.17, 12.24, -4.06], ["Sc", 8.12, 12.29, 0.0], ["Sc", 8.17, 12.24, 4.05], ["Sc", 8.16, 16.33, -4.08], ["Sc", 8.17, 16.33, -0.01], ["Sc", 12.25, 12.24, 8.12], ["Sc", 12.25, 4.08, -4.07], ["Sc", 12.24, 4.08, 0.0], ["Sc", 12.25, 8.16, -8.14], ["Sc", 12.24, 8.17, -4.05], ["Sc", 12.25, 8.07, 0.01], ["Sc", 12.2, 8.12, 4.05], ["Sc", 12.25, 12.24, -8.13], ["Sc", 12.25, 12.24, -4.05], ["Sc", 12.26, 12.33, 0.0], ["Sc", 12.2, 12.28, 4.05], ["Sc", 12.26, 16.32, -4.08], ["Sc", 12.25, 16.33, -0.01], ["Ag", 2.04, 10.2, 0.0], ["Ag", 16.3, 14.3, -2.05], ["Ag", 2.05, 14.28, -4.1], ["Ag", 10.21, 10.2, 0.0], ["Ag", 14.28, 10.19, -0.01], ["Ag", 14.28, 10.2, 4.07]]}, "run_times": ["relaxations with the learned potential PET-MAD, and not DFT, 4 runs (208 atoms): 32 to 47 s each on 4 vCPUs (AMD EPYC, Intel Xeon).", "PBEsol relaxation, in VASP, 4 runs (208 atoms): 578 to 1,921 s each on 32 vCPUs (AMD EPYC, Intel Xeon).", "r²SCAN single point with optical matrix elements, in VASP, 6 runs (208 atoms): 1,644 to 2,417 s each on 32 vCPUs (AMD EPYC).", "PBEsol single point with optical matrix elements, in VASP, 6 runs (208 atoms): 1,026 to 2,054 s each on 32 vCPUs (AMD EPYC, Intel Xeon).", "LDA single point with optical matrix elements, in VASP, 6 runs (208 atoms): 1,323 to 14,440 s each on 32 vCPUs (AMD EPYC, Intel Xeon)."]}